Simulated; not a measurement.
{"step": "AlCl3I* → AlCl3* + I*", "face": "γ-TiAl(110)", "about": "Part of a network of reactions for the thermal atomic layer deposition of TiAl on itself. The slab was cut from the crystal at rev-vdW-DF2's lattice (a = 2.808, c = 4.064 Å), and is 8.4 Å thick, with its lowest 57% of atoms held and Al outermost. Its indices are those of the usual four-atom cell, whose a is √2 times that one. In rev-vdW-DF2 it had the lowest surface energy, by only 1 to 3%, of 8 endings of 5 low-index faces that aren't polar, each in its smallest cell, at chemical potentials midway between those of the film's equilibria with its two neighbouring solids. In rev-vdW-DF2's tests of this slab with Cl, CO and an adatom, a finer k-mesh than the energies' moved an energy of adsorption by up to 0.02 eV (1.3%), a wider cell (where the site was the same) by 0.02 eV (1.4%), and more held layers by 0.09 eV (6.0%), where the percentages are of those energies' mean size. The film is taken to be this form of the crystal, though it may grow in another, or be amorphous. The clean slab has no moment in rev-vdW-DF2, but r²SCAN+rVV10 has a magnetic state that is 5 meV an atom lower, which isn't used.", "method": "Plane-wave PAW DFT in our DFT code. rev-vdW-DF2 made the structures and vibrations, from starts that learned potentials proposed, and r²SCAN+rVV10, optB88-vdW and RPBE are single points on those structures. optB88-vdW is close kin to rev-vdW-DF2, so their agreement shows little, and RPBE has no dispersion, so it binds large fragments too weakly. A star marks what is adsorbed. Each fragment is alone in its cell on a clean face, where a film that grows is crowded and rough. Energies are electronic, with no zero-point energy unless they say so. The slab is Al48Ti36, with its lowest 48 atoms held, in a cell of 1.37 nm² by 27.5 Å, with a dipole correction. Its k-mesh is 2×2 shifted for structures and 3×3 for energies, which are extrapolated from a Gaussian smearing of 0.2 eV. Each energy had a search for lower electronic states. rev-vdW-DF2's also tested for a magnet, and the other methods have spin only where it found one. Wavenumbers are with the slab held still, so by the reduced mass the stretch of a bond to one of its atoms is too low, by up to about half where that atom is much the lighter. Reactants and products are each at their lowest found, and apart, from runs that aren't among those timed here. For a metal complex that any cycle doses, a whole silane, H2, O2, O3 and N2O, that is only among the forms in which it lands from the gas. Atoms count as bonded within 1.22 times the sum of their covalent radii plus 0.1 Å, and hollows of different stacking aren't told apart.", "search": "The learned potential PET-MAD began 18 scans and 40 guesses with the bonds half made, and refined the lowest, which it also tried at 24 other places. Another learned potential climbed from 32 copies of the lowest tops. DFT tried 3 of the lowest paths, and a lower one may exist. Moves between sites and conformers are taken to be faster than the step. One calculator jumped between all these structures, which is the likely cause of any warning on its trajectory's energy.", "known_errors": ["Against 15 barriers of small molecules on Ru, Rh, Ir and NiAl, derived from measurements (three are those of functionals that match molecular beams, one of them RPBE), the mean absolute error was 0.41 eV (46% of the mean size) in rev-vdW-DF2, 0.50 (55%) in r²SCAN+rVV10, 0.35 (39%) in optB88-vdW and 0.16 (18%) in RPBE. On average rev-vdW-DF2 put the 7 from the gas 0.56 eV (77%) too low, the 5 splittings on the surface 0.29 eV (31%) too low and the 3 recombinations 0.28 eV (22%) too high. In rev-vdW-DF2, 29 differences between them of over 0.2 eV (0.87 on average) were 58% off, and 86% had the right sign. So rev-vdW-DF2 missed our pass mark (0.2 eV and 25%, with differences under 50% off and 85% right in sign). RPBE met it. Trends between faces are barely tested. No measured case had a halogen, a precursor or a large ligand, or was on Mo or a silicide.", "In all 26 whole reactions that were checked against tabulated enthalpies (of metal halides, carbonyls and RuO₄), all four methods put the way from the gaseous precursor to the film too far uphill, by a mean 1.6 to 1.9 eV a molecule (47% to 57% of the mean size). Their spread doesn't show this error, and how it's shared among the steps is unknown.", "A random 162 steps were searched again on PET-MAD alone, about three times as hard and from another seed. In rev-vdW-DF2 its top was over 0.1 eV lower (about 14% of a typical barrier) in 24, and that much higher in 11. Only 10 of the lower ones were converged saddles that lead to the products, and those were at most 0.5 eV lower.", "As a test of the program alone, VASP made r²SCAN+rVV10 single points on the same structures for 1099 steps of smaller fragments without spin. Its barriers differed from our DFT code's by a mean 0.004 eV (0.6% of their mean size), and by at most 0.03."], "outcome": "The top is a saddle that was converged on DFT's forces, with a negative curvature along its mode. DFT relaxations from its two sides gave the structures before and after it. Those could stop at 0.05 eV/Å, so either may be a shelf and no true minimum.", "top_above_the_reactants_eV": {"rev-vdW-DF2": 0.71, "r²SCAN+rVV10": 0.75, "optB88-vdW": 0.76, "RPBE": 0.82, "range": "0.11 eV, 14% of their mean size (0.05 eV without RPBE)"}, "reaction_energy_eV": {"rev-vdW-DF2": -0.64, "r²SCAN+rVV10": -0.69, "optB88-vdW": -0.54, "RPBE": -0.5, "range": "0.19 eV, 32% of their mean size (0.15 eV without RPBE)", "signs": "agree"}, "rates": {"about": "By transition-state theory, at kT/h over the highest in free energy of the top and the two sides, with no tunnelling, diffusion or count of equivalent paths. Where two fragments meet, a constant is per site, and is to be multiplied by both coverages. The adsorbate's atoms vibrate harmonically on a rigid slab, with imaginary modes and those under 50 cm⁻¹ raised to that, which understates the entropy of what is loosely bound.", "°C": [200, 300, 400], "forward": {"rev-vdW-DF2_zero_point_change_to_the_top_eV": -0.01, "rev-vdW-DF2_prefactor_over_the_top_at_300_°C_per_s": "1.4e+12", "log10_rate_constant_per_s": {"rev-vdW-DF2": [4.7, 6.0, 6.9], "r²SCAN+rVV10": [4.3, 5.7, 6.6], "optB88-vdW": [4.1, 5.6, 6.5], "RPBE": [3.6, 5.1, 6.1], "range": [1.1, 0.9, 0.8], "range_without_RPBE": [0.6, 0.4, 0.4]}}, "backward": {"rev-vdW-DF2_zero_point_change_to_the_top_eV": 0.0, "rev-vdW-DF2_prefactor_over_the_top_at_300_°C_per_s": "1.7e+12", "log10_rate_constant_per_s": {"rev-vdW-DF2": [-2.2, 0.4, 2.1], "r²SCAN+rVV10": [-3.1, -0.5, 1.4], "optB88-vdW": [-1.6, 0.8, 2.5], "RPBE": [-1.7, 0.7, 2.4], "range": [1.5, 1.3, 1.1], "range_without_RPBE": [1.5, 1.3, 1.1]}}}, "in_rev-vdW-DF2": {"apart": {"AlCl3I*": "Cl to 1 Al (×2); I to 1 Al", "AlCl3*": "Al to 4 Al and 1 Ti; Cl to 1 Al (×2)", "I*": "I to 2 Al"}, "along_the_path": {"before": {"eV_against_the_top_on_the_structures_mesh": -0.71, "parting_Al1–I5_Å": 2.59, "bonded": "Cl to 1 Al (×2); I to 1 Al"}, "top": {"eV_against_the_top_on_the_structures_mesh": 0.0, "parting_Al1–I5_Å": 2.77, "bonded": "Cl to 1 Al (×2); I to 1 Al"}, "after": {"eV_against_the_top_on_the_structures_mesh": -1.32, "parting_Al1–I5_Å": 4.12, "bonded": "Al to 4 Al and 1 Ti; Cl to 1 Al (×3); I to 2 Al"}}, "at_the_top": {"bonds_to_the_slab_Å": {"Cl3–Al(s)": [2.34], "Cl4–Al(s)": [2.52], "I5–Al(s)": [2.71]}, "own_bonds_Å": {"Al1–Cl2": 2.14, "Al1–Cl3": 2.33, "Al1–Cl4": 2.24, "Al1–I5": 2.77}, "bader_charge_e": -1.18, "bader_charges_e": {"Al1": 2.06, "Cl2": -0.79, "Cl3": -0.89, "Cl4": -0.86, "I5": -0.7}, "work_function_eV": {"clean": 4.29, "with_it": 5.02}, "largest_move_of_a_slab_atom_Å": 0.17, "wavenumbers_cm-1": "69i 17 22 41 57 87 104 121 132 154 169 240 303 337 480", "structure_Å": "Al1 0.00 0.00 2.71; Cl2 -0.51 -0.85 4.61; Cl3 1.72 -1.55 2.43; Cl4 1.39 1.75 2.68; I5 -2.35 1.47 2.82; Al(s) 1.58 -1.26 0.11; Al(s) 1.51 1.60 0.17; Al(s) -2.52 1.58 0.11"}}, "run_times": ["a search for a fragment's poses with the learned potential PET-MAD (89 atoms): 672 s on 16 vCPUs (Intel Xeon).", "a search for a step's saddles with the learned potential PET-MAD (89 atoms): 858 s on 16 vCPUs (AMD EPYC).", "rev-vdW-DF2 search for a saddle and its ends in our DFT code, with the learned potential PET-MAD choosing the steps, 2 runs (89 atoms): 376 to 439 s each on 16 vCPUs (AMD EPYC).", "rev-vdW-DF2 relaxation of a slab in our DFT code (84 atoms): 24 s on 16 vCPUs (AMD EPYC).", "rev-vdW-DF2 single point on a slab in our DFT code, with a search for lower electronic states, 3 runs (84 to 89 atoms): 22 to 500 s each on 16 vCPUs (AMD EPYC, Intel Xeon).", "r²SCAN+rVV10 single point on a slab in our DFT code, with a search for lower electronic states, 2 runs (84 to 89 atoms): 122 to 270 s each on 16 vCPUs (AMD EPYC, Intel Xeon).", "optB88-vdW single point on a slab in our DFT code, with a search for lower electronic states, 2 runs (84 to 89 atoms): 37 to 119 s each on 16 vCPUs (AMD EPYC, Intel Xeon).", "RPBE single point on a slab in our DFT code, with a search for lower electronic states, 2 runs (84 to 89 atoms): 27 to 75 s each on 16 vCPUs (AMD EPYC, Intel Xeon).", "searches for saddles and their ends with a learned potential, and not DFT (89 atoms): 19 s on one shared H100.", "rev-vdW-DF2 force constants of an adsorbate by finite differences in our DFT code (89 atoms): 1,429 s on 16 vCPUs (Intel Xeon)."]}